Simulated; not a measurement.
{"formula": "NdPO4", "space_group": "P2_1/c", "property": "relaxed structure and ground state", "method": {"name": "revPBE+D3", "program": "our DFT code", "in_general": "The crystal is relaxed with density functional theory in our DFT code, a plane-wave PAW code, using revPBE+D3, with spin. That is revPBE, a GGA functional, with the D3(BJ) correction for dispersion forces. DFT starts from a learned potential's guess (PET-MAD or PET-OMat) where that lies near the starting structure, and from the starting structure too where the guess goes far. A few collinear magnetic orders are tried wherever a moment survives, and the relaxation keeps the starting symmetry unless such an order lowers it. All this is at 0 K, for perfectly ordered crystals, without zero-point energy, spin–orbit coupling or a Hubbard U.", "caveats": ["Holding 4f in the core can leave false steps in formation energy against La and Lu, which keep it in the valence. We haven't measured them in revPBE+D3. A frozen 4f shell overstates the lanthanides' contraction. In our r²SCAN tests against measured cells, insulators' volumes were typically 2% too large with Pr or Nd and 1 to 2% too small with Dy to Tm, against 0.5% too large with Y, La or Lu.", "Our PAW files hold the 4f electrons of Nd in the core, as those of a trivalent ion, so its 4f moments and levels are left out unless a method treats that shell by name."]}, "notes": ["Nd is calculated as trivalent, with its 4f electrons held in the core, so their moment and levels are left out. Its PAW file is pslibrary's, regenerated by Quantum ESPRESSO 7.5's atomic code with an added f projector that was set by agreement with VASP.", "Holding 4f in the core can leave false steps in formation energy against La and Lu, which keep it in the valence. We haven't measured them in revPBE+D3. A frozen 4f shell overstates the lanthanides' contraction. In our r²SCAN tests against measured cells, insulators' volumes were typically 2% too large with Pr or Nd and 1 to 2% too small with Dy to Tm, against 0.5% too large with Y, La or Lu."], "structure": {"cell": {"a": 6.43, "b": 6.995, "c": 8.175, "beta": 126.25}, "sites": [["Nd", "4e", 0.1825, 0.1572, 0.2816], ["P", "4e", 0.3114, 0.6618, 0.1978], ["O", "4e", 0.1194, 0.666, 0.6184], ["O", "4e", 0.1913, 0.5044, 0.2518], ["O", "4e", 0.3377, 0.6038, 0.0273], ["O", "4e", 0.409, 0.2108, 0.1225]], "relaxed_in": "revPBE+D3", "starting_structure": "a measured one from the Crystallography Open Database", "before_relaxation": {"space_group": "P2_1/c", "cell": {"a": 6.405, "b": 6.95, "c": 8.123, "beta": 126.33}, "sites": [["Nd", "4e", 0.1823, 0.1581, 0.2818], ["P", "4e", 0.309, 0.6626, 0.1963], ["O", "4e", 0.1172, 0.6669, 0.6185], ["O", "4e", 0.1928, 0.5046, 0.2498], ["O", "4e", 0.3326, 0.604, 0.0253], ["O", "4e", 0.4122, 0.2153, 0.1249]]}}, "values": {"volume_Å3_per_atom": 12.35, "density_g_per_cm3": 5.36, "formation_energy_eV_per_atom": -2.945, "band_gap_eV": 5.8, "least_direct_gap_eV": 5.86, "magnetic_order_without_4f_moments": "none"}, "measured": ["Measured at an unlisted temperature: a = 6.405 Å, b = 6.950 Å, c = 8.123 Å and β = 126.33° (Ni et al., American Mineralogist 80, 21, 1995; COD 9001650). The relaxed volume is 1.8% larger. In the measured cell, the relaxed fractional coordinates put every atom within 0.04 Å of its measured place."], "notes_on_the_results": {"notes": ["Relaxed NdPO₄: space group P2_1/c, 24 atoms in the primitive cell, 12.35 Å³ per atom, 5.36 g/cm³", "Neighbours: Nd has 9 O at 2.44 to 2.80 Å [1 more O at 3.22 Å]. P has 4 O (1 at 1.54, 2 at 1.55 and 1 at 1.56 Å). O1 has 1 P at 1.56 Å and 3 Nd (1 at 2.53, 1 at 2.64 and 1 at 2.80 Å). O2 has 1 P at 1.55 Å and 2 Nd at 2.44 and 2.49 Å. O3 has 1 P at 1.55 Å and 2 Nd at 2.45 and 2.53 Å. O4 has 1 P at 1.54 Å and 2 Nd at 2.44 and 2.49 Å.", "Formation energy: −2.945 eV per atom, from double hcp Nd (space group P6_3/mmc), black P (space group Cmce; measured enthalpies start from red P or else from white P, which lies higher) and O₂ molecules.", "Magnetism: no moments survive from a start with parallel spins. Nd's 4f moment is left out, since its 4f electrons are held in the core.", "Band gap (revPBE+D3): 5.80 eV, indirect, from the zone-boundary point k = (0.5, 0, 0) to Γ. The least direct gap is 5.86 eV, at Γ. Here k is in the reciprocal axes of the conventional cell."]}, "run_times": {"this_calculation": ["The learned potential PET-OMat, first guess at the structure, which DFT may not use (24 atoms): 10 s on 4 vCPUs (Intel Xeon).", "Our DFT code, revPBE+D3 single point, 2 runs (24 atoms): 18 s (36 k-points, spin-polarised) and 26 s (126 k-points) on 4 vCPUs (AMD EPYC).", "Our DFT code, revPBE+D3 relaxation (24 atoms, 36 k-points, 7 steps): 15 s on 16 vCPUs (AMD EPYC).", "Our DFT code, revPBE+D3 single point with band energies (24 atoms, 36 k-points, bands at 99 k-points): 18 s on 16 vCPUs (Intel Xeon).", "Our DFT code, revPBE+D3 single point with band energies (24 atoms, 36 k-points, bands at 10 k-points): 10 s on 4 vCPUs (AMD EPYC).", "s-dftd3, D3 dispersion energies at several volumes (24 atoms): 2 s on 4 vCPUs (AMD EPYC).", "Together these used 13 vCPU-minutes."]}}